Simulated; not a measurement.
{"formula": "CaAgCl4", "space_group": "I4_1md", "property": "effective masses", "method": {"name": "r²SCAN+rVV10 without spin–orbit coupling or phonons, as the bare bands' conductivity masses, averaged over each edge's carriers at 300 K", "program": "The DFT code and BoltzTraP2 26.3.1"}, "notes": ["A carrier's mass is the harmonic mean over directions.", "The distance to the next band is the least at one k-point, among the states within 0.1 eV of the edge.", "A density-of-states mass is that of one band with both spins which would hold as many carriers.", "The moments are held in their order, which a real crystal may have lost at 300 K. Another order, even of nearly the same energy, can halve or double a heavy mass.", "Coordinates of k are in the reciprocal axes of the conventional cell.", "The remaining notes are on the crystal's structure and ground state.", "Without a U, the gap in r²SCAN+rVV10 of a compound with moments on an open d shell can be several times too narrow.", "r²SCAN+rVV10 can choose the wrong magnetic order, or give one to a crystal that really has none."], "caution": "Some of these results are doubtful; see the notes after them.", "values": {"electron_mass_mₑ": 5.3, "electron_masses_by_direction_mₑ": {"in the ab plane": 5.2, "along c": 5.4}, "electron_density_of_states_mass_mₑ": 9.1, "effective_density_of_conduction_states_at_300_K_per_cm3": 6.9e+20, "conduction_bottom_at": "near k = (0, 0, 0.52)", "distance_to_the_next_conduction_band_of_its_spin_eV": 0.0, "distance_to_the_conduction_bottom_of_the_other_spin_eV": 4.08, "hole_mass_mₑ": 2.7, "hole_masses_by_direction_mₑ": {"in the ab plane": 2.3, "along c": 4.4}, "hole_density_of_states_mass_mₑ": 5.0, "effective_density_of_valence_states_at_300_K_per_cm3": 2.8e+20, "valence_top_at": "near k = (0.42, 0.42, 0)", "distance_to_the_next_valence_band_of_its_spin_eV": 0.0, "distance_to_the_valence_top_of_the_other_spin_eV": 0.36}, "structure": {"cell": {"a": 8.996, "c": 7.779}, "sites": [["Ag", "4a", 0, 0, 0], ["Ca", "4a", 0, 0, 0.4982], ["Cl", "8b", 0, 0.3039, 0.4847], ["Cl", "8b", 0, 0.3112, 0.0211]], "relaxed_in": "r²SCAN+rVV10", "starting_structure": "a calculated one from the Alexandria database"}, "ground_state": {"method": "r²SCAN+rVV10", "program": "dft", "energy_above_hull_meV_per_atom": 43, "magnetic_order": "ferromagnetic"}, "notes_on_the_results": {"notes": ["Two bands of one spin meet at the conduction bottom, to within 5 meV.", "The gap of these bands, 0.41 eV, is well under HSE06's, 1.33, so their edges may be other states than the real ones, or have other shapes."], "on_the_method": {"known_error": "We have no test on magnets or on bands as narrow as its electrons', whose masses depend strongly on the functional, and whose real carriers often hop as small polarons."}}, "run_times": {"this_property": ["r²SCAN+rVV10 single point with band energies, 7 runs (12 atoms, 6×6×6 k-mesh, spin-polarised): from 12 s (bands at 40 k-points) to 72 s (bands at 163 k-points) on 16 vCPUs, summing to 4.0 min.", "BoltzTraP2, band interpolation and Boltzmann transport (12 atoms, 5 bands, 448 irreducible k-points): 10 s on 4 vCPUs (AMD EPYC).", "Together these used 64 vCPU-minutes."]}}